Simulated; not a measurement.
{"reaction": "Al(OtBu)3 + HF → AlF(OtBu)2 + tBuOH", "what": "Exchange of OtBu in tris(tert-butoxo)aluminium with HF, in the gas", "ligands": {"OtBu": "tert-butoxo"}, "about": "Each species is calculated as one uncharged molecule in vacuum, in its lowest form found, whatever its form in a real solid, liquid or vapour. Molecules are chosen to fill series, and some have never been made.", "series": ["Exchange of OtBu in M(OtBu)3 with HF, in the gas", "Exchange of X in AlX3 with HF, in the gas", "Exchange of OtBu in Al(OtBu)3 with a co-reactant, in the gas"], "method": {"program": "The DFT code, in Gaussian basis sets, with all electrons and scalar relativity (X2C).", "structures": "Shapes, conformers and spins were searched with the learned potential OrbMol-v2. The lowest few of each spin were then relaxed in PBE0-D3(BJ), which also gave the harmonic vibrations. That used x2c-TZVPPall on C and H, and the energies' basis on other atoms.", "energies": "Single points on those structures, each with a search for lower electronic states, in x2c-TZVPPall (quadruple zeta from K on) with added diffuse functions, and with no counterpoise correction. Open shells are unrestricted, and so is a singlet where that lowers it. Each species has the spin that is lowest in ωB97M-V, which is the main method. ωB97M(2) is a double hybrid.", "CCSD(T)": "On restricted Hartree–Fock orbitals, in x2c-TZVPPall, plus MP2's change on going to x2c-QZVPPall with added diffuse functions. Hf to Hg instead have cc-pwCVTZ-PP and cc-pwCVQZ-PP, with core potentials. The valence is correlated, with any shells just under it, and the rest is frozen. It isn't extrapolated to a complete basis.", "thermal_terms": "An ideal gas at 1 bar, of rigid rotors with PBE0-D3(BJ)'s unscaled harmonic vibrations. The entropy of modes under about 100 cm⁻¹ is damped by Grimme's formula. Only one conformer counts, so entropies and free energies of floppy molecules are rough. All the methods share these terms, and the spin–orbit shift.", "charges_and_bond_orders": "Intrinsic charges and spin populations come from the DFT code's own form of intrinsic atomic orbitals, and bond orders are Wiberg–Mayer indices in similar orbitals.", "spin_orbit_coupling": "Only degenerate radicals' first-order lowering is counted, from their PBE0 orbitals, or for a free atom from the DFT code's built-in PBE atom."}, "check_against_measurements": "This reaction counts as unchecked, as the check had too few cases like it. On 30 measured exchange enthalpies (nearly all the mean, per ligand, of replacing all of a centre's halides, methyls or hydrides with HF or water), ωB97M-V is off by a mean of 5 kJ/mol (11%), and passes the marks that were set beforehand.", "check_of_the_search": "Of 139 random reactions that were searched again, with 2.5 times the effort and other random starts, 0 of 263 species and 2 of 32 saddles came out over 4 kJ/mol lower. The largest fall in a barrier was 41 kJ/mol (13%). The reaction enthalpies moved by a mean of 0.1 kJ/mol (0.04%). That leaves out 1 whose repeat hadn't ended.", "products_less_reactants": {"enthalpy_at_298_K_kJ_per_mol": {"ωB97M-V": -39.7, "PBE0-D3(BJ)": -39.6, "r²SCAN-D4": -43.5, "ωB97M(2)": -40.3, "CCSD(T)": -40.4}, "agreement": "The 5 values agree on its sign. They span 4 kJ/mol, or 10% of ωB97M-V's.", "its_parts_kJ_per_mol": {"ωB97M-V electronic energy": -42.4, "spin–orbit shift": 0.0, "PBE0-D3(BJ) zero-point energy": 7.0, "heating to 298 K": -4.3}, "PBE0-D3(BJ)_entropy_at_298_K_J_per_mol_K": 52, "ωB97M-V_Gibbs_energy_at_1_bar_kJ_per_mol": {"298 K": -55, "500 K": -68, "700 K": -81}, "D3(BJ)_dispersion's_part_of_PBE0's_value_kJ_per_mol": 12.4}, "barrier": {"path": "One step, in the reactant's spin, in which one molecule of the co-reactant binds to the centre, and passes a hydrogen to the leaving ligand's donor atom. No other mechanism was searched, and one may be faster. Any complex of the two reactants isn't calculated here. Where a Lewis acid meets a base such as NH3 or H2O, the barrier from their complex can be higher by 100 kJ/mol or more.", "no_result": "In 32 tries the learned potential OrbMol-v2 found no saddle point that joins these reactants and products. That doesn't show that there is none."}, "species": [{"species": "Al(OtBu)3", "name": "tris(tert-butoxo)aluminium", "formula": "C12H27AlO3", "spin": "singlet", "starts_relaxed": {"by the learned potential": 48, "by DFT, until clearly higher": 2}, "in_PBE0-D3(BJ)": {"bonds_to_the_centre": [{"ligand": "OtBu", "count": 3, "distances_Å": {"Al–O": 1.683}, "bond_order": 0.8, "relaxed_force_constant_N_per_m": 408, "ligand's_intrinsic_charge_e": -0.47}], "angles_degrees": {"O–Al–O": [120]}, "centre's_charge_e": {"intrinsic": 1.41, "Bader": 2.52}, "dipole_moment_D": 0.0, "highest_filled_level_eV": -7.75, "orbital_gap_eV": 7.31, "zero_point_energy_kJ_per_mol": 994.2, "entropy_at_298_K_J_per_mol_K": 619, "strongest_harmonic_infrared_bands_[cm⁻¹,km/mol]": [[1093, 725], [1230, 557], [1389, 134], [3124, 130], [3133, 275]], "atoms_Å": "Al 0.000 0.000 0.000; C 0.103 -1.976 -2.724; C 1.263 -1.874 -1.743; C 1.874 -3.244 -1.495; C 2.317 -0.908 -2.268; O 0.781 -1.406 -0.495; H -0.341 -0.992 -2.888; H 0.436 -2.366 -3.688; H -0.663 -2.646 -2.330; H 1.120 -3.924 -1.093; H 2.686 -3.168 -0.771; H 2.269 -3.671 -2.418; H 3.132 -0.815 -1.549; H 2.733 -1.257 -3.215; H 1.877 0.079 -2.431; C 1.200 -0.850 3.029; C -0.281 -0.599 2.776; C -1.014 -1.919 2.575; C -0.893 0.180 3.930; O -0.428 0.200 1.615; H 1.639 -1.397 2.191; H 1.727 0.100 3.143; H 1.351 -1.437 3.937; H -0.947 -2.546 3.465; H -2.069 -1.733 2.364; H -0.579 -2.468 1.736; H -0.816 -0.377 4.865; H -0.381 1.136 4.051; H -1.947 0.380 3.729; C -2.407 2.293 -0.533; C -0.980 2.473 -1.033; C -0.193 3.360 -0.078; C -0.976 3.064 -2.434; O -0.351 1.206 -1.120; H -2.959 1.633 -1.205; H -2.931 3.249 -0.485; H -2.404 1.854 0.468; H 0.838 3.463 -0.424; H -0.185 2.924 0.924; H -0.633 4.357 -0.013; H -1.519 2.410 -3.119; H -1.449 4.049 -2.446; H 0.048 3.166 -2.796"}}, {"species": "HF", "name": "hydrogen fluoride", "formula": "HF", "smiles": "F", "spin": "singlet"}, {"species": "AlF(OtBu)2", "name": "bis(tert-butoxo)fluoroaluminium", "formula": "C8H18AlFO2", "spin": "singlet", "starts_relaxed": {"by the learned potential": 32, "by DFT, until clearly higher": 2}, "in_PBE0-D3(BJ)": {"bonds_to_the_centre": [{"ligand": "F", "count": 1, "distances_Å": {"Al–F": 1.646}, "bond_order": 0.65, "relaxed_force_constant_N_per_m": 458, "ligand's_intrinsic_charge_e": -0.6}, {"ligand": "OtBu", "count": 2, "distances_Å": {"Al–O": 1.672}, "bond_order": 0.83, "relaxed_force_constant_N_per_m": 430, "ligand's_intrinsic_charge_e": -0.46}], "angles_degrees": {"F–Al–O": [117, 121], "O–Al–O": [122]}, "centre's_charge_e": {"intrinsic": 1.53, "Bader": 2.53}, "dipole_moment_D": 2.1, "highest_filled_level_eV": -8.0, "orbital_gap_eV": 7.34, "zero_point_energy_kJ_per_mol": 669.7, "entropy_at_298_K_J_per_mol_K": 521, "strongest_harmonic_infrared_bands_[cm⁻¹,km/mol]": [[876, 95], [1105, 416], [1227, 295], [1390, 93], [3136, 140]], "atoms_Å": "Al 0.000 0.000 0.000; F 0.843 0.470 -1.334; C -2.810 0.360 1.808; C -2.673 -0.679 0.704; C -3.949 -0.756 -0.119; C -2.335 -2.041 1.295; O -1.637 -0.284 -0.183; H -3.019 1.340 1.377; H -1.886 0.420 2.389; H -3.623 0.104 2.490; H -4.796 -1.056 0.501; H -3.833 -1.481 -0.926; H -4.169 0.216 -0.563; H -2.206 -2.775 0.497; H -3.129 -2.390 1.957; H -1.409 -1.984 1.874; C 3.023 -0.950 1.166; C 2.104 -0.010 1.933; C 2.111 -0.351 3.415; C 2.522 1.438 1.716; O 0.771 -0.183 1.477; H 4.053 -0.867 1.517; H 2.698 -1.984 1.299; H 3.009 -0.712 0.099; H 1.429 0.308 3.955; H 3.111 -0.238 3.837; H 1.784 -1.381 3.566; H 1.840 2.108 2.243; H 2.507 1.684 0.652; H 3.533 1.616 2.089"}}, {"species": "tBuOH", "name": "tert-butanol", "formula": "C4H10O", "smiles": "CC(C)(C)O", "spin": "singlet"}], "run_times": ["search over shapes, conformers and spins, with the learned potential OrbMol-v2, 4 runs (2 to 43 atoms): 10 to 480 s each on 4 vCPUs (AMD EPYC).", "PBE0-D3(BJ) relaxations and vibrations, in the DFT code, 2 runs (30 to 43 atoms): 244 to 514 s each on 16 vCPUs (AMD EPYC).", "single points in four functionals, with PBE0's charges and bond orders, in the DFT code, 2 runs (30 to 43 atoms): 143 to 395 s each on 16 vCPUs (AMD EPYC, Intel Xeon).", "PBE0-D3(BJ) relaxations and vibrations, in the DFT code, 2 runs (2 to 15 atoms): 4 to 30 s each on 4 vCPUs (AMD EPYC).", "single points in four functionals, with PBE0's charges and bond orders, in the DFT code, 2 runs (2 to 15 atoms): 9 to 38 s each on 4 vCPUs (AMD EPYC).", "CCSD(T) in a triple-zeta basis, and MP2 in a quadruple-zeta one, in the DFT code, 2 runs (30 to 43 atoms): 43 to 115 s each on one H200.", "CCSD(T) in a triple-zeta basis, and MP2 in a quadruple-zeta one, in the DFT code (2 atoms): 3 s on 4 vCPUs (AMD EPYC).", "CCSD(T) in a triple-zeta basis, and MP2 in a quadruple-zeta one, in the DFT code (15 atoms): 28 s on 16 vCPUs (AMD EPYC).", "search for the saddle point, with the learned potential OrbMol-v2 (45 atoms): 2,940 s on 4 vCPUs (AMD EPYC)."]}